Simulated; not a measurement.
{"series": "The Si vacancy on CoSi (B20)", "what_changes": "the face", "about": "These values are gathered from the members' own records, and the series may have further members that aren't given here. A pair of members is compared in the methods that have both. The methods disagree on it if two put it in opposite orders, each by more than any stated margin, and it's otherwise too close to tell if one is within that margin. Signs are counted likewise. A percentage is null where the mean size is within the margin. Agreement between methods doesn't show that they're right.", "quantities": [{"quantity": "its migration barrier in the easiest direction, in eV", "methods_and_checks": ["Plane-wave DFT, on the structures of each member's meta-GGA, which began from a learned potential's search. PBEsol and RPBE are single points. A migration barrier is the highest saddle of the lowest route found on which the defect advances without end, over the lowest form that has the same atoms, which needn't lie on that route. The faces are bare and relaxed, and are ideal cuts unless a note says otherwise. A plane's energy here is the mean of an ideal cut's two sides, so a single face of another plane can be lower. This method missed its lab check. The main method differed from 11 measured barriers of a metal's own adatom, on faces of Al, Cu, Ir, Rh and W, by 22% on average (9 too high), and gave no value for 1 more. Our limit for passing is 20%. Vacancies, formation energies and compounds' faces are unchecked."], "members": [{"member": "(100)"}, {"member": "(110)"}, {"member": "(111)"}, {"member": "(201)"}, {"member": "(210)"}]}, {"quantity": "its activation energy in the easiest direction, with its effective formation from the bulk at the exact composition, in eV", "methods_and_checks": ["Plane-wave DFT, on the structures of each member's meta-GGA, which began from a learned potential's search. PBEsol and RPBE are single points. A migration barrier is the highest saddle of the lowest route found on which the defect advances without end, over the lowest form that has the same atoms, which needn't lie on that route. The faces are bare and relaxed, and are ideal cuts unless a note says otherwise. A plane's energy here is the mean of an ideal cut's two sides, so a single face of another plane can be lower. This method missed its lab check. The main method differed from 11 measured barriers of a metal's own adatom, on faces of Al, Cu, Ir, Rh and W, by 22% on average (9 too high), and gave no value for 1 more. Our limit for passing is 20%. Vacancies, formation energies and compounds' faces are unchecked."], "members": [{"member": "(100)"}, {"member": "(110)"}, {"member": "(111)"}, {"member": "(210)"}]}]}